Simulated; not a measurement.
{"formula": "NiPtHfO6", "space_group": "P4_2nm", "property": "electric field gradients and quadrupole couplings", "method": {"name": "r²SCAN+U (U = 2.4 eV on Ni)", "program": "our DFT code", "known_error": "In our tests on 74 crystals, none a known magnet or with a U, 83 quadrupole couplings lay typically 10% from the measured ones, but small ones can be far off, and in four salts with nearly degenerate d orbitals Fe's Mössbauer splittings were mostly 1.6 to 3 times too large."}, "notes": ["The gradients are for atoms at rest. Vzz is the tensor's principal value of largest size. A coupling is the size of eQVzz/h, for the isotope's tabulated quadrupole moment Q (Stone, IAEA, INDC(NDS)-0833, 2021). A site's number counts its element's sites in the structure's order.", "Spin–orbit coupling is left out, which can move the gradients at and beside Pt and Hf. In our tests it moved some heavy elements' by next to nothing, and Bi's in Bi₂Se₃ by over half.", "The gradient at Ni is less sure than the known error says. In our repeats of gradients over 0.3 × 10²¹ V/m² that passed our other checks, our DFT code's and VASP's sizes differed by over a quarter at 17 of 48 sites of Ni and 12 of 44 of Ir, against 4% of all others.", "The gradients are those of the magnetic state, whose order, uneven filling of the orbitals or slight distortion can give a site a gradient or an asymmetry that the structure's symmetry forbids. Where it makes a site's atoms differ, the largest is given. An NQR line leaves out the hyperfine field of that order, which would split it.", "The remaining notes are on the crystal's structure and ground state.", "With spin–orbit coupling a gap in r²SCAN+U is usually too narrow, so it needn't be nearer the real one than the gap without.", "The magnetic orders were compared without spin–orbit coupling, which is strong on Pt, and can change which is lowest.", "r²SCAN+U can choose the wrong magnetic order, or give one to a crystal that really has none."], "caution": "The crystal's structure or ground state is in some doubt; see the notes after the results.", "structure": {"cell": {"a": 4.652, "c": 9.34}, "sites": [["Ni", "2a", 0, 0, 0], ["Pt", "2a", 0, 0, 0.3356], ["Hf", "2a", 0, 0, 0.6661], ["O", "4c", 0.1886, 0.1886, 0.1727], ["O", "4c", 0.1979, 0.1979, 0.4954], ["O", "4c", 0.2088, 0.2088, 0.8342]], "relaxed_in": "r²SCAN+U (U = 2.4 eV on Ni)", "starting_structure": "a calculated one from the Alexandria database"}, "values": {"sites": {"Ni": {"Vzz_1e21_V_per_m2": -2.71, "asymmetry": 0.19, "isotope": "61Ni", "quadrupole_coupling_size_MHz": 10.6, "highest_NQR_line_MHz": 5.34}, "Pt": {"Vzz_1e21_V_per_m2": null}, "Hf": {"Vzz_1e21_V_per_m2": 16.5, "asymmetry": 0.31, "isotope": "177Hf", "quadrupole_coupling_size_MHz": 1344, "highest_NQR_line_MHz": 285}, "O1": {"Vzz_1e21_V_per_m2": 10.3, "asymmetry": 0.34, "Vzz_axis": "towards a neighbouring Pt", "isotope": "17O", "quadrupole_coupling_size_MHz": 6.35, "highest_NQR_line_MHz": 1.86}, "O2": {"Vzz_1e21_V_per_m2": 11.4, "asymmetry": 0.15, "Vzz_axis": "towards a neighbouring Pt", "isotope": "17O", "quadrupole_coupling_size_MHz": 7.08, "highest_NQR_line_MHz": 2.12}, "O3": {"Vzz_1e21_V_per_m2": 9.57, "asymmetry": 0.21, "Vzz_axis": "towards a neighbouring Pt", "isotope": "17O", "quadrupole_coupling_size_MHz": 5.93, "highest_NQR_line_MHz": 1.76}}}, "ground_state": {"method": "r²SCAN+U", "program": "our DFT code", "energy_above_hull_meV_per_atom": 128, "magnetic_order": "antiferromagnetic"}, "notes_on_the_results": {"notes": ["In 10²¹ V/m², Vzz comes out as +9.91 (asymmetry 0.68) at Pt. That isn't given as a value, since it's what is left of large parts that cancel, on which our codes have disagreed.", "By Löwdin's projections, O1's p orbital along the axis of Vzz holds 1.50 electrons, and the two across it 1.73 each on average; O2's p orbital along the axis of Vzz holds 1.49 electrons, and the two across it 1.73 each on average; O3's p orbital along the axis of Vzz holds 1.51 electrons, and the two across it 1.70 each on average. These counts move charge from anions to cations, so they compare only between sites with like neighbours, and to about 0.03 electron. In our tests such counts followed large changes of a gradient, but not always those of about 10%.", "The remaining notes are on the crystal's structure and ground state.", "The electrons with a U may settle in several states, and this is the lowest that a search found in this cell.", "The crystal has moments on Pt, which has no U, and in our tests on such compounds so narrow a gap in r²SCAN+U was typically a seventh of HSE06's."]}, "run_times": {"this_property": ["Our DFT code, r²SCAN+U single point with electric field gradients (36 atoms, 243 k-points, spin-polarised): 82 s on 16 vCPUs (AMD EPYC).", "Our DFT code, r²SCAN+U single point (36 atoms, 243 k-points, spin-polarised): 1.9 min on 16 vCPUs (AMD EPYC).", "Together these used 52 vCPU-minutes."]}}